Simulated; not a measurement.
{"title": "Addition across a double bond, on α-cristobalite SiO₂(101) with 4.9 single silanols per nm²: first W(NtBu)₂(NMe₂)₂ binds at O–H and loses NMe₂ as HNMe₂; and in this step H₂O adds across the grafted group's double bond to NtBu", "sort": "addition across a double bond", "process": "Steps of this sort occur in a co-reactant's half-cycle of atomic layer deposition. These molecules and this surface are one of many combinations that were calculated for comparison, and need not be a working process.", "equation": "O–W(NtBu)₂(NMe₂)* + H₂O → O–W(NtBu)(NHtBu)(NMe₂)(OH)*", "notation": "A star marks what is bound to the surface. The atoms before a grafted atom count the surface's hydrogens that its ligands have taken, and it may be bonded to more. NtBu is tert-butylimido and NMe₂ is dimethylamido.", "surface": "α-cristobalite SiO₂(101) with 4.9 single silanols per nm², carrying the product of O–H* + W(NtBu)₂(NMe₂)₂ → O–W(NtBu)₂(NMe₂)* + HNMe₂. Its W atom is bonded to one O of the face's own", "molecules": ["W(NtBu)₂(NMe₂)₂, bis(tert-butylimido)bis(dimethylamido)tungsten (BTBMW)", "H₂O, water"], "series": [{"series": "on α-cristobalite SiO₂(101) with 4.9 single silanols per nm²: first M(NtBu)₂(NMe₂)₂ binds at O–H and loses NMe₂ as HNMe₂; and in this step H₂O adds across the grafted group's double bond to NtBu", "what_changes": "the central atom M", "here": "W"}, {"series": "on α-cristobalite SiO₂(101) with 4.9 single silanols per nm²: first W(NtBu)₂(NMe₂)₂ binds at O–H and loses NMe₂ as HNMe₂; and in this step HY adds across the grafted group's double bond to NtBu", "what_changes": "the molecule HY", "here": "H₂O"}], "method": {"slab": "The slab was cut from the bulk crystal, with two sheets of tetrahedra. Its lowest layers are held at the bulk's places, and their cut bonds are capped with H. Its top was annealed with the learned potential PET-MAD-S 1.6, and r²SCAN+rVV10 then chose among several forms. The cell has r²SCAN+rVV10's own lattice constants. For this record DFT relaxed all but the 40 held atoms of the slab's 149 (WSi₃₂C₁₀H₃₉N₃O₆₄), in a periodic cell of 12.86 by 12.86 Å at 99° (1.63 nm²) that is 27.5 Å high. Any DFT that went into making the slab beforehand, as for its lattice constants, was done in our DFT code, another plane-wave PAW code.", "dft": "Plane-wave PAW DFT in VASP 6.6.1, with a cutoff of 500 eV, the Γ point alone, Gaussian smearing of 0.01 eV and a dipole correction. Each gas is one molecule in a box, at the same cutoff. The PAW datasets are VASP's C_GW_new, H_GW, N_GW_new, O_GW_new, Si and W_sv_GW, whose projectors are applied in real space on slabs. Structures were converged on r²SCAN+rVV10's own forces, to 0.03 eV/Å unless a doubt says otherwise, by our optimiser, in which a learned potential only chooses the next point. Each energy is then a single point from a fresh start, with its total moment held at a whole number. Where a closed shell on a slab had orbitals that polarise easily, or a narrow gap, a start with opposed moments was tried too, and a triplet if that won, if the gap was narrow or, in r²SCAN+rVV10, if one atom had filled and empty levels close together. A molecule with a small gap was tried at other total moments. Other methods began from r²SCAN+rVV10's moments, and on a slab kept an open shell's total. The lowest state is given, and that search can miss a lower one. The values in HSE06-D3(BJ), rev-vdW-DF2 and RPBE are such single points on r²SCAN+rVV10's structures, and not those methods' own minima or saddles. RPBE has no dispersion term, so can put a state that dispersion binds, as it does a large adsorbed molecule, far too high. Short launches in RPBE start each run, seed its spins, and print the charges of r²SCAN+rVV10's orbitals, which they then hold still. Their energies and forces, of which VASP can warn, aren't used.", "search": "Paths were searched with the potential PET-MAD (PET-MAD-S 1.6, learned from r²SCAN without spin), with D3(BJ) added. From 6 choices of reacting atoms it relaxed 222 poses with the bonds half made, tried to climb from 32 of them to saddles, and drove the bonds from 20 other starts, and found 40 paths, repeats included. The choices were of these sorts: at the grafted W, with the molecule's hydrogen going straight to the NtBu; at the grafted W, with the molecule's proton passed on by an OH bonded to one Si. A second learned potential made 150 further searches for saddles and relaxed 200 poses of the adsorbed gas. 7 of the lowest paths were then tried in DFT. The record gives one that runs downhill from the gas if there is one, and otherwise the lowest, preferring those without side reactions. Each saddle has a negative curvature in DFT, and was followed down on both sides. A lower path, or another reaction altogether, may exist. Any barrier between the gas and the path's start wasn't searched for in DFT.", "zero_point_terms": "They are harmonic, from the vibrations of 12 atoms at and around the reacting bonds, with all the others held. Each is for r²SCAN+rVV10's own states, and needn't suit a method whose value is between others. DFT's are from central differences of 0.03 Å, which soften the turning of an X–H, so that a free H₂'s or HF's reads up to about 200i cm⁻¹. "}, "known_errors": ["This sort of step hasn't been checked against measurements. Where 17 of our saddles' energies from the gas were set against experiments, mostly for small molecules on silicon and metals, r²SCAN+rVV10 was off by 0.38 eV on average (70% of their mean size), and too low in 16. On the same structures the error was 0.30 eV (55%) in rev-vdW-DF2, 0.28 eV (51%) in RPBE. These checks, and any counts of repeated searches, are from calculations in our DFT code, another code. On our DFT code's structures for 81 cases, VASP's barriers and energies differed from that code's by a mean 0.016 eV in r²SCAN+rVV10 (1.4% of their mean size), by 0.009 eV or less in HSE06-D3(BJ) and RPBE (under 1%), and by 0.031 eV in rev-vdW-DF2 (3%). In the 38 quickest of 64 cases that were repeated whole, r²SCAN+rVV10's values differed by a median 0.013 eV (1%). But three of those searches ended with another path or site, and had values up to fourfold, or 1.5 eV, apart.", "In 97 random steps of this kind, searched with one potential, a second search with twice the tries found a path more than 0.1 eV lower, or one with no barrier, in 16, where barriers averaged 0.9 eV. Three slower ones hadn't ended, and neither search can find a mechanism that wasn't among its routes.", "In our DFT code, a finer k-mesh moved barriers and reaction energies by under 0.01 eV on average (under 1%), and by 0.17 eV at most.", "Energies are electronic ones, extrapolated to no smearing, with no zero-point, thermal or entropy terms and no spin–orbit coupling. They hold for this slab and coverage, and the slab's size wasn't varied for this case."], "reacting_bonds": {"site_and_mechanism": "at the grafted W, with the molecule's proton passed on by an OH bonded to one Si", "bonds_to_form": ["W112–O150", "H151–O106", "H109–N131"], "bonds_to_break": ["O150–H151", "O106–H109"]}, "outcome": "One saddle was found on the path.", "values": [{"quantity": "barrier", "definition": "The energy of the saddle less that of the adsorbed complex. The path itself starts 0.19 eV above the latter, and no barrier between those two was calculated.", "eV": {"r²SCAN+rVV10": 0.4, "HSE06-D3(BJ)": 0.65, "rev-vdW-DF2": 0.46, "RPBE": 0.81}, "agreement": "The slab's 3 methods with dispersion span 0.25 eV, or 62% of r²SCAN+rVV10's value.", "zero_point_term_to_add_eV": {"r²SCAN+rVV10": -0.09}}, {"quantity": "saddle's energy from the gas", "definition": "The energy of the saddle less that of the reactants apart. It's negative where the saddle lies below the gas's level.", "eV": {"r²SCAN+rVV10": -0.37, "HSE06-D3(BJ)": -0.09, "rev-vdW-DF2": -0.26, "RPBE": 0.5}, "agreement": "The slab's 3 methods with dispersion agree on the sign, and span 0.28 eV, or 76% of r²SCAN+rVV10's value. RPBE, without dispersion, has the opposite sign to r²SCAN+rVV10.", "zero_point_term_to_add_eV": {"r²SCAN+rVV10": 0.01}}, {"quantity": "reverse barrier", "definition": "The energy of the saddle less that of the path's end.", "eV": {"r²SCAN+rVV10": 0.48, "HSE06-D3(BJ)": 0.54, "rev-vdW-DF2": 0.48, "RPBE": 0.68}, "agreement": "The slab's 3 methods with dispersion span 0.06 eV, or 13% of r²SCAN+rVV10's value.", "zero_point_term_to_add_eV": {"r²SCAN+rVV10": -0.12}}, {"quantity": "adsorption energy", "definition": "The energy of the adsorbed complex less that of the reactants apart. It's negative where the gas binds, before it reacts. Only places near the reacting sites were searched.", "eV": {"r²SCAN+rVV10": -0.78, "HSE06-D3(BJ)": -0.74, "rev-vdW-DF2": -0.71, "RPBE": -0.31}, "agreement": "The slab's 3 methods with dispersion agree on the sign, and span 0.07 eV, or 9% of r²SCAN+rVV10's value. RPBE, without dispersion, has the same sign as r²SCAN+rVV10.", "zero_point_term_to_add_eV": {"r²SCAN+rVV10": 0.1}}, {"quantity": "reaction energy", "definition": "The energy of the path's end less that of the reactants apart. It's negative where the step releases energy. The product is the minimum in which this path ends, and may not be the lowest.", "eV": {"r²SCAN+rVV10": -0.85, "HSE06-D3(BJ)": -0.64, "rev-vdW-DF2": -0.74, "RPBE": -0.18}, "agreement": "The slab's 3 methods with dispersion agree on the sign, and span 0.21 eV, or 25% of r²SCAN+rVV10's value. RPBE, without dispersion, has the same sign as r²SCAN+rVV10.", "zero_point_term_to_add_eV": {"r²SCAN+rVV10": 0.13}}, {"quantity": "reaction energy to the lowest product found", "definition": "The same equation's energy, to the lowest product of a separate search over sites and conformers, which a learned potential proposed and DFT relaxed. No path to that product was calculated. This case's series take this value. Its route or site, before it relaxed: at the grafted W, with the molecule's proton passed on by an OH bonded to one Si. In it O106 is bonded to H151 and Si82; H109 is bonded to N131; W112 is bonded to N117, N131, N142, O98 and O150; N131 is bonded to H109, C128 and W112; O150 is bonded to H152 and W112; H151 is bonded to O106. It's the lower of the two in r²SCAN+rVV10, but in RPBE the product of the plain reaction energy lies lower.", "eV": {"r²SCAN+rVV10": -0.97, "HSE06-D3(BJ)": -0.74, "rev-vdW-DF2": -0.79, "RPBE": -0.1}, "agreement": "The slab's 3 methods with dispersion agree on the sign, and span 0.23 eV, or 24% of r²SCAN+rVV10's value. RPBE, without dispersion, has the same sign as r²SCAN+rVV10."}], "rate_constants": {"about": "log₁₀ of rates in s⁻¹ over one saddle at one site, by harmonic transition-state theory. Each takes its method's energies, and r²SCAN+rVV10's quantum vibrations of the atoms that the zero-point terms cover, with those under 50 cm⁻¹ raised to that. The spread is that of the methods with dispersion. It isn't the whole error, since tunnelling, other paths, anharmonic motion and the other atoms' entropy are left out. None is given where a barrier is too low for the theory, or from a molecule that the method binds by under 3kT. They haven't been checked against measurements, and aren't rates of growth or etching.", "tables": [{"of": "From the gas over the saddle. It's for a free site and an ideal gas at 1 Torr, and holds while adsorbed molecules mostly desorb again. None is given where they would mostly fill the site.", "rates": [{"celsius": 100, "log10_per_second": {"r²SCAN+rVV10": null, "HSE06-D3(BJ)": 3.1, "rev-vdW-DF2": null, "RPBE": -4.9}}, {"celsius": 200, "log10_per_second": {"r²SCAN+rVV10": null, "HSE06-D3(BJ)": 2.8, "rev-vdW-DF2": 4.6, "RPBE": -3.5}}, {"celsius": 300, "log10_per_second": {"r²SCAN+rVV10": null, "HSE06-D3(BJ)": 2.6, "rev-vdW-DF2": 4.1, "RPBE": -2.6}}, {"celsius": 400, "log10_per_second": {"r²SCAN+rVV10": 4.6, "HSE06-D3(BJ)": 2.5, "rev-vdW-DF2": 3.8, "RPBE": -1.9}, "spread_in_decades": 2.1}]}, {"of": "From the adsorbed complex over the saddle. The molecule can desorb instead, so this doesn't rank gases by how readily they react.", "rates": [{"celsius": 100, "log10_per_second": {"r²SCAN+rVV10": 8.2, "HSE06-D3(BJ)": 4.8, "rev-vdW-DF2": 7.5, "RPBE": 2.7}, "spread_in_decades": 3.4}, {"celsius": 200, "log10_per_second": {"r²SCAN+rVV10": 9.1, "HSE06-D3(BJ)": 6.4, "rev-vdW-DF2": 8.5, "RPBE": 4.7}, "spread_in_decades": 2.7}, {"celsius": 300, "log10_per_second": {"r²SCAN+rVV10": 9.7, "HSE06-D3(BJ)": 7.5, "rev-vdW-DF2": 9.2, "RPBE": 6.1}, "spread_in_decades": 2.2}, {"celsius": 400, "log10_per_second": {"r²SCAN+rVV10": 10.1, "HSE06-D3(BJ)": 8.2, "rev-vdW-DF2": 9.7, "RPBE": 7.0}, "spread_in_decades": 1.9}]}, {"of": "Backwards from the path's end over the saddle.", "rates": [{"celsius": 100, "log10_per_second": {"r²SCAN+rVV10": 7.9, "HSE06-D3(BJ)": 7.0, "rev-vdW-DF2": 7.9, "RPBE": 5.1}, "spread_in_decades": 0.9}, {"celsius": 200, "log10_per_second": {"r²SCAN+rVV10": 9.0, "HSE06-D3(BJ)": 8.2, "rev-vdW-DF2": 8.9, "RPBE": 6.7}, "spread_in_decades": 0.8}, {"celsius": 300, "log10_per_second": {"r²SCAN+rVV10": 9.7, "HSE06-D3(BJ)": 9.1, "rev-vdW-DF2": 9.6, "RPBE": 7.8}, "spread_in_decades": 0.6}, {"celsius": 400, "log10_per_second": {"r²SCAN+rVV10": 10.2, "HSE06-D3(BJ)": 9.6, "rev-vdW-DF2": 10.1, "RPBE": 8.6}, "spread_in_decades": 0.6}]}]}, "notes": ["HSE06-D3(BJ)'s exact exchange is on VASP's coarser grid (PRECFOCK = Fast). "], "states": {"about": "All of these are r²SCAN+rVV10's, unless a key names another method. An atom's number is its place in the cell, and a bonded neighbour is any atom within about 1.3 times the sum of the covalent radii, which at a saddle can be a mere contact. Energies count from the surface before the step, with any arriving gas far away. An imaginary wavenumber is from DFT's curvature along a direction that the optimiser's model gave, so its size is roughly a lower limit. Stiff vibrations are the harmonic ones above 1300 cm⁻¹, of the atoms around the reacting bonds alone. A slab's gap and edges are those of the whole thin slab at its k-points, surface states and underside included, so they aren't the material's own. Where a molecule has no bound empty level, its LUMO is a state of its box. The dipole is the whole cell's, and is positive where its positive end is on top. Bader's charges are from VASP's smooth valence density, in basins that critic2 found, and in tests lay up to 0.23 e from those of our DFT code (about 6% of Si's, and 10% of H's). ", "in_order": [{"state": "the surface before the step", "is": "a minimum", "lengths_Å": {"H109–N131": 1.79, "O106–H109": 1.0}, "stiff_vibrations_per_cm": [3033], "bonded_neighbours_Å": {"O106": "H109 1.00, Si82 1.62", "H109": "O106 1.00", "W112": "N117 1.75, N131 1.79, N142 1.94, O98 1.91", "N131": "C128 1.45, W112 1.79"}, "bader_charges_e": {"O106": -1.5, "H109": 0.66, "W112": 2.5, "N131": -1.22}, "gap_eV": {"r²SCAN+rVV10": 4.19, "HSE06-D3(BJ)": 5.08}, "band_edges_from_the_vacuum_eV": {"r²SCAN+rVV10": {"highest_filled": -5.58, "lowest_empty": -1.39}, "HSE06-D3(BJ)": {"highest_filled": -6.15, "lowest_empty": -1.07}}, "dipole_e_Å": 0.42}, {"state": "the arriving gas", "is": "a molecule of H₂O", "lengths_Å": {"O150–H151": 0.96}, "stiff_vibrations_per_cm": [1629, 3778, 3882], "bonded_neighbours_Å": {"O150": "H151 0.96, H152 0.96", "H151": "O150 0.96"}, "bader_charges_e": {"O150": -1.25, "H151": 0.62}, "homo_lumo_gap_eV": {"r²SCAN+rVV10": 7.19, "HSE06-D3(BJ)": 7.95}}, {"state": "the adsorbed complex", "is": "a minimum off the path, the lowest that was found with the gas whole, which may lie at another site", "energy_eV": -0.78, "lengths_Å": {"O150–H151": 0.99, "H151–O106": 1.67, "O150–H111": 1.76}, "stiff_vibrations_per_cm": [1662, 2863, 3207, 3835], "bonded_neighbours_Å": {"O106": "H109 1.01, Si82 1.62", "H111": "O108 0.98", "O150": "H152 0.96, H151 0.99", "H151": "O150 0.99"}, "bader_charges_e": {"O106": -1.51, "H111": 0.69, "O150": -1.32, "H151": 0.68, "sum over the atoms from the gas": 0.02}, "gap_eV": {"r²SCAN+rVV10": 4.11, "HSE06-D3(BJ)": 5.01}, "dipole_e_Å": 0.67}, {"state": "the path's start", "is": "a minimum", "energy_eV": -0.59, "lengths_Å": {"W112–O150": 2.37, "H151–O106": 1.82, "H109–N131": 1.83, "O150–H151": 0.98, "O106–H109": 0.99}}, {"state": "the saddle", "is": "a saddle", "energy_eV": -0.37, "lengths_Å": {"W112–O150": 2.29, "H151–O106": 1.67, "H109–N131": 1.25, "O150–H151": 1.0, "O106–H109": 1.25}, "angles_deg": {"H151–O150–W112": 105, "O150–H151–O106": 151, "H109–O106–H151": 82, "O106–H109–N131": 166}, "imaginary_wavenumber_per_cm": 732, "stiff_vibrations_per_cm": [1439, 1645, 3142, 3549], "bonded_neighbours_Å": {"O106": "H109 1.25, Si82 1.58", "H109": "N131 1.25, O106 1.25", "W112": "N117 1.74, N131 1.87, N142 1.95, O98 1.93, O150 2.29", "N131": "H109 1.25, C128 1.48, W112 1.87", "O150": "H152 0.98, H151 1.00, W112 2.29", "H151": "O150 1.00"}, "bader_charges_e": {"O106": -1.51, "H109": 0.58, "W112": 2.61, "N131": -1.28, "O150": -1.31, "H151": 0.67, "sum over the atoms from the gas": 0.03}, "gap_eV": {"r²SCAN+rVV10": 3.0, "HSE06-D3(BJ)": 3.87}, "dipole_e_Å": 0.53}, {"state": "the path's end", "is": "a minimum", "energy_eV": -0.85, "lengths_Å": {"W112–O150": 2.02, "H151–O106": 1.0, "H109–N131": 1.02, "O150–H151": 1.65, "O106–H109": 3.27}, "stiff_vibrations_per_cm": [1393, 2960, 3468, 3687], "bonded_neighbours_Å": {"O106": "H151 1.00, Si82 1.61", "H109": "N131 1.02", "W112": "N117 1.73, N142 1.94, N131 1.98, O98 1.97, O150 2.02", "N131": "H109 1.02, C128 1.47, W112 1.98", "O150": "H152 0.97, W112 2.02", "H151": "O106 1.00"}, "bader_charges_e": {"O106": -1.51, "H109": 0.46, "W112": 2.67, "N131": -1.31, "O150": -1.26, "H151": 0.68, "sum over the atoms from the gas": 0.06}, "gap_eV": {"r²SCAN+rVV10": 3.08, "HSE06-D3(BJ)": 4.0}, "dipole_e_Å": 0.45}]}, "structures": {"about": "Positions in Å of the reacting groups and the atoms that hold them, with the vacuum along +z. The slab is periodic in its plane, so two bonded atoms may be printed a cell apart. The minima and saddles are r²SCAN+rVV10's.", "the path's start": "Si82 3.42 2.79 12.80; O98 3.27 -1.47 13.85; O106 3.39 2.21 14.31; H109 2.64 1.68 14.70; W112 2.53 -1.00 15.60; N117 3.20 -1.75 17.03; C128 1.62 1.56 17.07; N131 1.81 0.64 15.94; N142 0.88 -2.02 15.36; O150 4.61 0.12 15.52; H151 4.50 0.94 14.98; H152 5.31 -0.40 15.08", "the saddle": "Si82 3.40 2.75 12.86; O98 3.29 -1.51 13.87; O106 3.30 2.10 14.29; H109 2.52 1.47 15.05; W112 2.64 -0.94 15.59; N117 3.33 -1.78 16.95; C128 1.81 1.64 17.13; N131 2.00 0.78 15.95; N142 0.91 -1.84 15.48; O150 4.62 0.19 15.42; H151 4.40 1.00 14.89; H152 5.33 -0.30 14.97", "the path's end": "Si82 3.36 2.73 12.81; O98 3.23 -1.42 13.84; O106 2.99 2.08 14.24; H109 3.31 0.74 17.20; W112 3.12 -1.34 15.81; N117 3.96 -2.74 16.37; C128 2.17 -0.12 18.65; N131 2.73 -0.09 17.29; N142 1.30 -2.02 15.85; O150 4.39 0.19 15.46; H151 3.59 1.41 14.68; H152 5.11 -0.08 14.88"}, "run_times": ["search for the lowest product with the learned potential PET-MAD and D3(BJ), 2 runs (152 to 159 atoms): 1,139 to 1,382 s each on 16 vCPUs (AMD EPYC).", "first guesses at the step's saddles with the learned potential PET-MAD and D3(BJ), 2 runs (152 to 159 atoms): 717 to 1,074 s each on 16 vCPUs (AMD EPYC).", "relaxations with a learned potential, and not DFT, 3 runs (149 to 152 atoms): 30 to 53 s each on one shared H100.", "checks of the proposed structures with the learned potential PET-MAD and D3(BJ), 3 runs (152 to 159 atoms): 38 to 976 s each on 8 vCPUs (AMD EPYC, Intel Xeon).", "r²SCAN+rVV10 relaxation in VASP, with the learned potential PET-MAD choosing the steps (112 atoms): 765 s on 16 vCPUs (AMD EPYC).", "r²SCAN+rVV10 single point in VASP, after a rough start in RPBE, 17 runs (112 to 152 atoms): 283 to 1,825 s each on 32 vCPUs (AMD EPYC, Intel Xeon).", "r²SCAN+rVV10 relaxation of a molecule in VASP, with the learned potential PET-MAD choosing the steps, 4 runs (3 to 47 atoms): 92 to 4,562 s each on 8 vCPUs (AMD EPYC, Intel Xeon).", "r²SCAN+rVV10 single point of a molecule in VASP, after a rough start in RPBE, 2 runs (3 to 47 atoms): 86 to 547 s each on 8 vCPUs (AMD EPYC, Intel Xeon).", "r²SCAN+rVV10 relaxation in VASP, with the learned potential PET-MAD choosing the steps, 13 runs (149 to 152 atoms): 406 to 1,788 s each on 32 vCPUs (AMD EPYC, Intel Xeon).", "search for the step's paths with the learned potential PET-MAD and D3(BJ) (152 atoms): 5,873 s on 16 vCPUs (Intel Xeon).", "searches for saddles and their ends with a learned potential, and not DFT, 3 runs (152 atoms): 17 to 318 s each on one shared H100.", "turning groups about their bonds, with no energies: 4 s on 4 vCPUs (AMD EPYC).", "r²SCAN+rVV10 search for saddles and their ends in VASP, with the learned potential PET-MAD choosing the steps (152 atoms): 12,692 s on 32 vCPUs (Intel Xeon).", "rev-vdW-DF2 single point in VASP, after a rough start in RPBE, 5 runs (149 to 152 atoms): 883 to 1,024 s each on 16 vCPUs (AMD EPYC).", "RPBE single point in VASP, after a rough start in RPBE, 5 runs (149 to 152 atoms): 533 to 711 s each on 16 vCPUs (AMD EPYC, Intel Xeon).", "HSE06-D3(BJ) single point in VASP, after a rough start in RPBE, 5 runs (149 to 152 atoms): 2,725 to 3,698 s each on 32 vCPUs (AMD EPYC, Intel Xeon).", "rev-vdW-DF2 single point of a molecule in VASP, after a rough start in RPBE (3 atoms): 31 s on 8 vCPUs (AMD EPYC).", "RPBE single point of a molecule in VASP, after a rough start in RPBE (3 atoms): 17 s on 8 vCPUs (AMD EPYC).", "HSE06-D3(BJ) single point of a molecule in VASP, after a rough start in RPBE (3 atoms): 25 s on 8 vCPUs (AMD EPYC).", "r²SCAN+rVV10 force constants by finite differences in VASP, 4 runs (149 to 152 atoms): 6,217 to 10,932 s each on 32 vCPUs (AMD EPYC, Intel Xeon).", "r²SCAN+rVV10 force constants by finite differences in VASP (3 atoms): 363 s on 8 vCPUs (AMD EPYC)."]}